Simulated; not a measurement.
{"formula": "In3Se", "space_group": "Cmmm", "property": "optical response and colour of a metal", "method": {"name": "r²SCAN+rVV10", "program": "dft", "known_error": "In our tests on 21 metals, its reflectance near 633 nm missed the measured one by 4 percentage points in the median, but by 19 to 28 in copper, TiN and AuAl₂, and in an earlier test by 38 in VN."}, "notes": ["The spectrum is that of independent particles, without local fields or spin–orbit coupling. The free electrons' damping isn't calculated, but taken as 0.1 eV. The transitions between bands are smeared by 0.1 eV, and their lifetimes, which would smooth peaks and dips, are left out.", "A reflectance is a flat surface's at normal incidence, and the colour is that of its mirror reflection in daylight. They and ε are means over polarisations. The film is free-standing and has that mean ε, and the sunlight is AM1.5G. The sphere is far smaller than the wavelength, and a value for a range is a mean over photon energy. The dip is the lowest clear local minimum from 390 to 750 nm, and its place is only rough.", "The lowest plasmon is taken as the first energy at which ε₁ rises through zero with an ε₂ under 2, or under 5 if that zero is sharp. The strongest peak of energy loss can lie far higher. Over 8 eV ε₁ often grazes zero, so the plasmon can be many eV wide, and another zero could have counted. Its energy hasn't been tested against measurement."], "structure": {"cell": {"a": 6.042, "b": 9.061, "c": 3.875}, "sites": [["In", "2a", 0, 0, 0], ["In", "4j", 0, 0.2689, 0.5], ["Se", "2b", 0.5, 0, 0]], "relaxed_in": "r²SCAN+rVV10", "starting_structure": "a calculated one from the Alexandria database"}, "values": {"unscreened_plasma_energy_of_free_electrons_eV": 5.64, "least_unscreened_plasma_energy_over_polarisations_eV": 5.41, "polarisation_of_plasmon_and_onset": "along b", "lowest_plasmon_eV": 12.65, "interband_onset_eV": null, "reflectance_percent": {"450 nm": 58, "550 nm": 51, "633 nm": 58, "650 nm": 60}, "permittivity_at_633_nm": {"ε1": -6.0, "ε2": 17}, "dip_in_reflectance": {"wavelength_nm": 560, "reflectance_percent": 51}, "interband_ε2": {"0.5 eV": 50, "0.75 eV": 31, "1 eV": 26, "1.25 eV": 26, "1.5 eV": 25, "2 eV": 16, "3 eV": 18, "5 eV": 4.4}, "plasmonic_quality_−ε1/ε2_at_633_nm": 0.35, "colour_CIELAB": {"L*": 78, "a*": 5, "b*": -5, "C*": 7}, "sunlight_absorbed_by_an_opaque_piece_percent": 36, "daylight_through_a_10_nm_film_percent": 26, "width_of_hyperbolic_range_eV": 0.0, "absorption_of_a_small_sphere_in_water_um2_per_um3": {"400 to 700 nm": 13, "700 to 1350 nm": 5.4}, "mean_interband_ε2_from_800_to_2500_nm": 29}, "ground_state": {"method": "r²SCAN+rVV10", "program": "dft", "energy_above_hull_meV_per_atom": 76, "magnetic_order": "none"}, "notes_on_the_results": {"notes": ["The free electrons' plasma energy is 5.64 eV (5.4 along a, 6.0 along b and 5.5 along c). The plasmon is given for light polarised along b, where the crystal conducts best. With the transitions between bands, the lowest plasmon lies at 12.65 eV, where that polarisation's ε₁ rises through zero and ε₂, with the free electrons' part, is 0.33.", "Up to 8 eV, the mean ε₂ of the transitions between bands has a local peak of 20 at 2.6 eV. For light polarised along b, the ε₂ of the transitions between bands is already over 1 at 0.3 eV, the lowest energy that is looked at, so no onset is given. A clear window, in which it stays under 1 just above the plasmon, is looked for only where the plasmon lies under 5 eV.", "At 633 nm, by axis, ε is −3.3 + 11i along a, −14 + 21i along b and −0.79 + 19i along c. Depending on the polarisation, it reflects 51% along a, 69% along b and 54% along c, a contrast of 18 points.", "The absorption of a small sphere of it in water has no strong, clear peak between 0.5 and 5 eV, but rises to 120 μm² per μm³ by 5 eV. The sphere's plasmon needs ε₁ near −3.5 and a small ε₂.", "From 2.03 eV to 2.89 eV, ε₁ is negative for one polarisation and positive for another, and that is the widest of several such stretches. But to count as hyperbolic it has to be larger in size than ε₂ in both, and no such range is 0.05 eV wide. Within that stretch it comes nearest at 2.36 eV, where ε is 5.7 + 14i along a, −7.3 + 17i along b and 1.9 + 23i along c."]}, "run_times": {"this_property": ["r²SCAN+rVV10 single point with independent-particle optics (4 atoms, 576 k-points, 144-point k-mesh for the optics, 59 bands, k·p interpolation between the k-points): 47 s on 4 vCPUs (AMD EPYC)."]}}